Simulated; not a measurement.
{"formula": "Pd3Ga7", "space_group": "Im-3m", "property": "orbital make-up of the electronic states", "method": {"name": "r²SCAN, with Löwdin's projections of the states", "program": "our DFT code", "known_error": "In our tests on 61 crystals, our DFT code and VASP agreed within 0.05 eV on a centre and 1 point on a share nine times in ten, but another choice of orbitals often changes a share by 10 to 60% of itself, and typically moves a centre by 0.1 eV, or by 0.3 for an early metal's d and 0.7 for a metal's p."}, "notes": ["Our DFT code projects the states on free atoms' orbitals, made orthogonal by Löwdin's method, and our own script averages over energy, so counts and shares are approximate.", "A shell's centre is the mean energy of the middle 80% of its filled states, over all its element's atoms, and its marks are the means around their 10% and 90% points. Its count includes its share of the bonds, so a formally empty shell has one too.", "Energies are from the Fermi level, and states are counted down to −12 eV, or −17 for Ga 4s and Ga 4p. A shell may have gaps between its marks, so its centre is a mean and needn't be a level. Weight in a distant band can pull a mark far out, and the centre too.", "Densities of states are of both spins, and are converged to about 5%, except beside narrow peaks and in dips. Those at the Fermi level are averaged over about 0.1 eV, so beside a steep edge they take in its tail.", "The rest of the states lies in shells that aren't named, such as most elements' outer s, or in no orbital, as between the atoms. Most metals' empty p shells aren't projected on, so their neighbours' counts and shares take in part of that weight."], "values": {"filled_shells": {"Pd 4d": {"electrons_per_atom": 9.2, "centre_eV": -4.0, "lower_mark_eV": -5.8, "upper_mark_eV": -2.3}, "Ga 4s": {"electrons_per_atom": 1.2, "centre_eV": -5.96, "lower_mark_eV": -9.2, "upper_mark_eV": -1.3}, "Ga 4p": {"electrons_per_atom": 1.9, "centre_eV": -3.64, "lower_mark_eV": -8.2, "upper_mark_eV": -0.6}}, "states_at_the_fermi_level_per_eV_per_atom": 0.2, "mean_states_per_eV_per_atom_in_ranges_from_the_fermi_level": {"−1.5 to 0 eV": 0.39, "−0.3 to 0 eV": 0.22, "0 to 0.3 eV": 0.19, "0 to 1.5 eV": 0.25}, "shares_at_the_fermi_level_percent": {"Ga 4p": 66, "Ga 4s": 17, "Pd 4d": 12, "the rest": 4}, "states_at_the_fermi_level_per_eV_per_atom_of_its_element": {"Pd 4d": 0.085, "Ga 4s": 0.051, "Ga 4p": 0.19}}, "structure": {"cell": {"a": 8.78}, "sites": [["Pd", "12e", 0.3437, 0, 0], ["Ga", "12d", 0.25, 0, 0.5], ["Ga", "16f", 0.1638, 0.1638, 0.1638]], "relaxed_in": "r²SCAN", "starting_structure": "a calculated one from the Materials Project"}, "ground_state": {"method": "r²SCAN", "program": "our DFT code", "energy_above_hull_meV_per_atom": 0, "magnetic_order": "none"}, "notes_on_the_results": {"notes": ["Within 1.5 eV of the Fermi level the density of states, per eV and atom and averaged over about 0.1 eV, is highest (0.51) at the lower end of that range. Within 1.5 eV of the Fermi level it is lowest (0.15) at +0.45 eV."]}, "run_times": {"this_property": ["Our DFT code, r²SCAN single point with density of states (20 atoms, 6×6×6 k-mesh, 11×11×11 k-mesh for the density of states): 25 s on 16 vCPUs (AMD EPYC)."]}}